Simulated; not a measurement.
{"formula": "LaAg4Zn8", "space_group": "I4/mmm", "property": "electric field gradients and quadrupole couplings", "method": {"name": "r²SCAN", "program": "dft", "known_error": "In our tests on 74 crystals, 83 quadrupole couplings of various elements lay typically 10% from the measured ones, and within 25% four times in five, though small ones can be far off."}, "notes": ["The gradients are for atoms at rest. Vzz is the tensor's principal value of largest size. A coupling is the size of eQVzz/h, for the isotope's tabulated quadrupole moment Q (Stone, IAEA, INDC(NDS)-0833, 2021). A site's number counts its element's sites in the structure's order."], "caution": "Some of these results are doubtful; see the notes after them.", "structure": {"cell": {"a": 9.116, "c": 5.404}, "sites": [["La", "2a", 0, 0, 0], ["Ag", "8f", 0.25, 0.25, 0.25], ["Zn", "8i", 0.3592, 0, 0], ["Zn", "8j", 0.2762, 0.5, 0]], "relaxed_in": "r²SCAN", "starting_structure": "a calculated one from the Alexandria database"}, "values": {"sites": {"La": {"Vzz_1e21_V_per_m2": 9.08, "asymmetry": 0.0, "Vzz_axis": "along c", "isotope": "139La", "quadrupole_coupling_size_MHz": 45.2, "highest_NQR_line_MHz": 9.69}, "Ag": {"Vzz_1e21_V_per_m2": -3.14, "asymmetry": 0.98}, "Zn1": {"Vzz_1e21_V_per_m2": 3.64, "asymmetry": 0.6, "isotope": "67Zn", "quadrupole_coupling_size_MHz": 10.7, "highest_NQR_line_MHz": 3.03}, "Zn2": {"Vzz_1e21_V_per_m2": -2.77, "asymmetry": 0.46, "isotope": "67Zn", "quadrupole_coupling_size_MHz": 8.17, "highest_NQR_line_MHz": 2.36}}}, "ground_state": {"method": "r²SCAN", "program": "dft", "energy_above_hull_meV_per_atom": 98, "magnetic_order": "none"}, "notes_on_the_results": {"notes": ["At Ag, Zn1 and Zn2, a coarser mesh of k-points may change the gradient by up to a quarter, or by 0.04 × 10²¹ V/m² where it is small.", "Where the asymmetry is near 1, Vzz's sign and axis say little."]}, "run_times": {"this_property": ["r²SCAN single point with electric field gradients (13 atoms, 864 k-points): 21 s on 16 vCPUs (Intel Xeon).", "r²SCAN single point with electric field gradients (13 atoms, 384 k-points): 45 s on 4 vCPUs (Intel Xeon).", "Together these used 8.6 vCPU-minutes."]}}